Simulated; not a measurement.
{"formula": "InCrF3", "space_group": "P-1", "property": "electric field gradients and quadrupole couplings", "method": {"name": "r²SCAN+U+rVV10 (U = 1 eV on Cr)", "program": "dft", "known_error": "In our tests on 74 crystals, none a known magnet or with a U, 83 quadrupole couplings lay typically 10% from the measured ones, but small ones can be far off, and in four salts with nearly degenerate d orbitals Fe's Mössbauer splittings were mostly 1.6 to 3 times too large."}, "notes": ["The gradients are for atoms at rest. Vzz is the tensor's principal value of largest size. A coupling is the size of eQVzz/h, for the isotope's tabulated quadrupole moment Q (Stone, IAEA, INDC(NDS)-0833, 2021). A site's number counts its element's sites in the structure's order.", "Spin–orbit coupling is left out, which can move the gradients at and beside In. In our tests it moved some heavy elements' by next to nothing, and Bi's in Bi₂Se₃ by over half.", "The gradients are those of the magnetic state, whose order, uneven filling of the orbitals or slight distortion can give a site a gradient or an asymmetry that the structure's symmetry forbids. Where it makes a site's atoms differ, the largest is given. An NQR line leaves out the hyperfine field of that order, which would split it.", "The remaining notes are on the crystal's structure and ground state.", "In our tests on five chlorides and bromides, the gap in r²SCAN with a U was up to 1.5 eV too narrow. We have tested no fluoride, whose gap may be several eV too narrow.", "r²SCAN+U+rVV10 can choose the wrong magnetic order, or give one to a crystal that really has none."], "caution": "Some of these results are doubtful; see the notes after them.", "values": {"sites": {"In": {"Vzz_1e21_V_per_m2": -15.8, "asymmetry": 0.09, "Vzz_axis": "at 82° to its shortest bond (to F)", "isotope": "115In", "quadrupole_coupling_size_MHz": 296, "highest_NQR_line_MHz": 49.2}, "Cr": {"Vzz_1e21_V_per_m2": 1.83, "asymmetry": 0.2, "isotope": "53Cr", "quadrupole_coupling_size_MHz": 6.62, "highest_NQR_line_MHz": 3.33}, "F1": {"Vzz_1e21_V_per_m2": -4.69, "asymmetry": 0.87}, "F2": {"Vzz_1e21_V_per_m2": -5.81, "asymmetry": 0.74}, "F3": {"Vzz_1e21_V_per_m2": 7.29, "asymmetry": 0.63}}}, "structure": {"cell": {"a": 4.99, "b": 5.039, "c": 6.471, "alpha": 74.56, "beta": 85.32, "gamma": 80.86}, "sites": [["In", "2i", 0.1441, 0.2392, 0.3847], ["Cr", "2i", 0.4194, 0.7139, 0.1267], ["F", "2i", 0.2324, 0.0919, 0.0508], ["F", "2i", 0.3451, 0.6442, 0.8508], ["F", "2i", 0.497, 0.8015, 0.3855]], "relaxed_in": "r²SCAN+U+rVV10 (U = 1 eV on Cr)", "starting_structure": "a calculated one from the Alexandria database"}, "ground_state": {"method": "r²SCAN+U+rVV10", "program": "dft", "energy_above_hull_meV_per_atom": 154, "magnetic_order": "antiferromagnetic"}, "notes_on_the_results": {"notes": ["By Löwdin's projections, In's p orbital along the axis of Vzz holds 0.57 electrons, and the two across it 0.27 each on average. These counts move charge from anions to cations, so they compare only between sites with like neighbours, and to about 0.03 electron. In our tests such counts followed large changes of a gradient, but not always those of about 10%.", "Where the asymmetry is near 1, Vzz's sign and axis say little.", "The remaining notes are on the crystal's structure and ground state.", "The crystal's relaxation began in space group C2/m with 10 atoms in the primitive cell, and didn't keep that symmetry.", "The pattern of the opposed spins is in doubt, since the order that was lowest in rougher runs seems to lack a change of structure by which the ground state gained.", "Against the structure on which the magnetic orders were first compared, the lowest one's relaxation strains the crystal by up to 21.1% and shifts atoms by up to 0.75 Å."]}, "run_times": {"this_property": ["r²SCAN+U+rVV10 single point with electric field gradients (20 atoms, 120 k-points, spin-polarised): 92 s on 16 vCPUs (AMD EPYC).", "r²SCAN+U+rVV10 single point (20 atoms, 120 k-points, spin-polarised): 1.7 min on 16 vCPUs (AMD EPYC).", "Together these used 51 vCPU-minutes."]}}